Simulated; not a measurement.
{"formula": "ScSbO4", "space_group": "C2/c", "property": "spin–orbit splittings at the band edges", "method": {"name": "r²SCAN with spin–orbit coupling", "program": "dft", "known_error": "In our tests on 11 semiconductors with no atom heavier than tellurium, r²SCAN's split-off energies were typically 5% under the measured ones (in Carrier and Wei, arXiv:cond-mat/0403409), while its gaps are usually too narrow, and its spin splittings have had only one test against measurement (Sakano et al., arXiv:1205.3005)."}, "notes": ["The bands, and so the gap, were made self-consistent with spin–orbit coupling, with no atom moved.", "The crystal has an inversion, which with time reversal keeps every level twofold, so no band's spins are split.", "Coordinates of k are in the reciprocal axes of the conventional cell.", "The remaining notes are on the crystal's structure and ground state.", "The gap in r²SCAN is typically 20 to 30% too narrow, by our tests."], "structure": {"cell": {"a": 6.744, "b": 10.662, "c": 4.924, "beta": 130.5}, "sites": [["Sc", "4e", 0, 0.1475, 0.25], ["Sb", "4e", 0, 0.5942, 0.25], ["O", "8f", 0.1733, 0.2884, 0.6696], ["O", "8f", 0.2387, 0.4642, 0.2571]], "relaxed_in": "r²SCAN", "starting_structure": "a calculated one from the Alexandria database"}, "values": {"r²SCAN_gap_without_the_coupling_eV": 3.28, "r²SCAN_gap_with_the_coupling_eV": 3.28, "valence_top_at": "zone-boundary point k = (0, 1, 0)", "conduction_bottom_at": "Γ", "valence_spin_splitting_meV": 0, "valence_spin_splitting_coefficient_α_eV_Å": 0, "conduction_spin_splitting_meV": 0, "conduction_spin_splitting_coefficient_α_eV_Å": 0}, "ground_state": {"method": "r²SCAN", "program": "dft", "energy_above_hull_meV_per_atom": 69, "magnetic_order": "none"}, "notes_on_the_results": {"notes": ["Without the coupling, neither edge is a threefold level that lies clear of the other bands, so no split-off energy is given.", "The remaining notes are on the crystal's structure and ground state.", "The crystal lies 69 meV per atom above another structure of this formula, one from OQMD in space group P2_1/c."]}, "run_times": {"this_property": ["r²SCAN+SOC single point with band energies (12 atoms, 75 k-points, with a search for the band edges over many further k-points): 13 s on 16 vCPUs (Intel Xeon)."]}}